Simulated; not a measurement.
{"formula": "K2NaPuF8", "space_group": "I4/mmm", "property": "effective masses", "method": {"name": "r²SCAN without spin–orbit coupling or phonons, as the bare bands' conductivity masses, averaged over each edge's carriers at 300 K", "program": "The DFT code and BoltzTraP2 26.3.1"}, "notes": ["A carrier's mass is the harmonic mean over directions.", "The distance to the next band is the least at one k-point, among the states within 0.1 eV of the edge.", "A density-of-states mass is that of one band with both spins which would hold as many carriers.", "The moments are held in their order, which a real crystal may have lost at 300 K. Another order, even of nearly the same energy, can halve or double a heavy mass.", "Values are capped at 50 mₑ. A heavier mass is only rough, and the interpolation's noise can make it far too light.", "In reality an actinide's 5f bands are much changed by spin–orbit coupling and by correlation, which are left out, so the figures for any edge that is made of them are only a rough guide.", "Coordinates of k are in the reciprocal axes of the conventional cell.", "The remaining notes are on the crystal's structure and ground state.", "A partly filled 5f shell has several states in r²SCAN, and a calculation can end in one that is up to 0.1 eV per atom above the lowest, with another gap and another ranking of the magnetic orders.", "r²SCAN puts the filled 5f levels of plutonium too high and the empty ones too low, so the real gap may be much wider than r²SCAN's, as it was by 1.5 to 2 eV in our tests of three dioxides.", "With spin–orbit coupling a gap in r²SCAN is usually too narrow, so it needn't be nearer the real one than the gap without.", "r²SCAN can choose the wrong magnetic order, or give one to a crystal that really has none."], "caution": "Some of these results are doubtful; see the notes after them.", "structure": {"cell": {"a": 5.555, "c": 12.048}, "sites": [["K", "4d", 0, 0.5, 0.25], ["Na", "2a", 0, 0, 0], ["Pu", "2b", 0, 0, 0.5], ["F", "16m", 0.2274, 0.2274, 0.3964]], "relaxed_in": "r²SCAN", "starting_structure": "a calculated one, made by putting other elements into a structure from the Materials Project or the Crystallography Open Database and relaxing it with the learned potential PET-OMat"}, "values": {"electron_mass_mₑ": 21, "electron_masses_by_direction_mₑ": {"in the ab plane": 14, "along c": "over 50"}, "electron_density_of_states_mass_mₑ": 17, "effective_density_of_conduction_states_at_300_K_per_cm3": 1.8e+21, "conduction_bottom_at": "zone-boundary point k = (0.5, 0, 0.5)", "distance_to_the_next_conduction_band_of_its_spin_eV": 0.0, "distance_to_the_conduction_bottom_of_the_other_spin_eV": 1.12, "hole_mass_mₑ": 30, "hole_masses_by_direction_mₑ": {"in the ab plane": 21, "along c": "over 50"}, "hole_density_of_states_mass_mₑ": 16, "effective_density_of_valence_states_at_300_K_per_cm3": 1.7e+21, "valence_top_at": "zone-boundary point k = (0.5, 0.5, 0)", "distance_to_the_next_valence_band_of_its_spin_eV": 0.0, "distance_to_the_valence_top_of_the_other_spin_eV": 0.62}, "ground_state": {"method": "r²SCAN", "program": "dft", "energy_above_hull_meV_per_atom": 16, "magnetic_order": "ferromagnetic", "kind_of_order_is_decided_in_this_method": false}, "notes_on_the_results": {"notes": ["Electrons, whose edge lies at the zone-boundary point k = (0.5, 0, 0.5): 14.1 mₑ in the ab plane and over 300 along c, with a harmonic mean of 20.7. Their density-of-states mass, that of one band with both spins which would hold as many carriers as all their valleys do, is 17.3 mₑ. At the edge's own wavevector, the next band of its spin lies 0.11 eV higher. Among the states within 0.1 eV of the edge, that vertical distance falls to zero. The other spin's edge lies about 1.12 eV higher.", "Holes, whose edge lies at the zone-boundary point k = (0.5, 0.5, 0): 21.4 mₑ in the ab plane and 130 along c, with a harmonic mean of 29.7. Their density-of-states mass, that of one band with both spins which would hold as many carriers as all their valleys do, is 16.3 mₑ. At the edge's own wavevector, the next band of its spin lies 0.04 eV lower. Among the states within 0.1 eV of the edge, that vertical distance falls to zero. The other spin's edge lies about 0.62 eV lower.", "HSE06 puts the valence top at zone-boundary point k = (0, 0, 1), so the holes' masses may differ from these.", "The gap of these bands, 1.62 eV, is well under HSE06's, 3.67, so their edges may be other states than the real ones, or have other shapes.", "The remaining notes are on the crystal's structure and ground state.", "The ground state's moments on plutonium are the spins alone, without the orbital moments that spin–orbit coupling brings. The real moments on plutonium, and their order, may be quite different, or they may vanish.", "The magnetic order is undecided, since the lowest states are too close to rank with confidence.", "The gap depends on the order: in r²SCAN and on the same k-points, another state, with opposed spins and no net moment, has a gap that is 0.09 eV wider."], "on_the_method": {"known_error": "We have no test on magnets or on bands as narrow as its electrons' and holes', whose masses depend strongly on the functional, and whose real carriers often hop as small polarons."}}, "run_times": {"this_property": ["r²SCAN single point with band energies, 4 runs (12 atoms, 256 k-points, spin-polarised): from 13 s (bands at 38 k-points) to 32 s (bands at 320 k-points) on 16 vCPUs (Intel Xeon), summing to 98 s.", "BoltzTraP2, band interpolation and Boltzmann transport (12 atoms, 6 bands, 139 irreducible k-points): 3 s on 4 vCPUs (AMD EPYC).", "Together these used 26 vCPU-minutes."]}}